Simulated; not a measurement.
{"formula": "VPd4Pt4", "space_group": "I4/mmm", "property": "plasma frequency and Fermi velocity", "method": {"name": "r²SCAN", "program": "The DFT code and BoltzTraP2 26.3.1", "known_error": "In our tests on 28 metals, its plasma frequencies missed the measured ones by 13% in the median and were mostly too high, most of all in the magnets Fe and FeSn, at 1.7 and 2.6 times the measured."}, "notes": ["BoltzTraP2 interpolated the bands from 357 irreducible k-points. The sums over the Fermi surface are at 300 K, without spin–orbit coupling. The plasma frequency is Drude's, unscreened. All electrons are taken to have one mean free path λ, which isn't calculated. Correlations that make electrons heavier are left out."], "structure": {"cell": {"a": 8.282, "c": 3.884}, "sites": [["V", "2a", 0, 0, 0], ["Pd", "8i", 0.3288, 0, 0], ["Pt", "8h", 0.3387, 0.3387, 0]], "relaxed_in": "r²SCAN", "starting_structure": "a calculated one, made by putting other elements into a structure from the Materials Project or the Crystallography Open Database and relaxing it with the learned potential PET-OMat"}, "values": {"plasma_frequency_eV": 4.72, "rms_fermi_velocity_1e5_m_per_s": 3.22, "resistivity_times_mean_free_path_1e-16_ohm_m2": 8.28, "lowest_plasma_frequency_eV": 4.5, "highest_plasma_frequency_eV": 4.82, "resistivity_times_mean_free_path_along_best_axis_1e-16_ohm_m2": 8.05, "resistivity_times_mean_free_path_along_worst_axis_1e-16_ohm_m2": 8.8}, "ground_state": {"method": "r²SCAN", "program": "dft", "energy_above_hull_meV_per_atom": 10, "magnetic_order": "none"}, "notes_on_the_results": {"notes": ["The plasma frequency is 4.82 eV in the ab plane and 4.50 along c, with a root mean square of 4.72. On their own k-mesh, these sums have 1.21 states per eV and atom at the Fermi level.", "The resistivity times λ is 8.05 × 10⁻¹⁶ Ω m² in the ab plane and 8.80 along c, with a harmonic mean of 8.28."]}, "run_times": {"this_property": ["r²SCAN single point with band energies, 2 runs (9 atoms, 320 k-points): 20 s (bands at 78 k-points) and 28 s (bands at 159 k-points) on 4 vCPUs (AMD EPYC).", "r²SCAN single point with band energies, 3 runs (9 atoms, 320 k-points): from 13 s to 16 s (both of those: bands at 320 k-points) on 16 vCPUs (AMD EPYC), summing to 43 s.", "BoltzTraP2, band interpolation and Boltzmann transport, 3 runs (9 atoms, 9 bands): from 4 s (78 irreducible k-points) to 6 s (357 irreducible k-points) on 4 vCPUs (Intel Xeon), summing to 15 s.", "Together these used 16 vCPU-minutes."]}}